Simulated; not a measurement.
{"formula": "V6AuSn", "space_group": "Amm2", "property": "relaxed structure and formation energy", "method": {"name": "r²SCAN", "program": "our DFT code", "known_error": "On magnetic metals in our tests, it missed measured formation enthalpies by 0.08 eV per atom and volumes by 2% on average. Its competing phases and elements may have used any of our builds. Put on one zero, their energies agreed within 0.13 meV per atom in nine of ten, but about one magnetic run in fifty ended in another state."}, "notes": ["A learned potential took the relaxation's first steps, and DFT finished it. No distortion of lower symmetry was looked for, except any that an order of spins or orbitals brings, so the crystal may be unstable against one.", "The values with spin–orbit coupling rest on a further run, with no atom moved and the spins started along c. All the others leave it out. In our tests on six compounds, our DFT code and VASP differed by 0.01 eV per atom on average in the coupling's effect on the formation energy.", "The hull is built from a list of measured and predicted phases of these elements, in the same method. Most of those were relaxed by a learned potential and then loosely by DFT, which in a few left the potential's cell as it was.", "In our tests the cohesive energies of 22 transition metals missed by 0.4 eV per atom on average, and a compound carries its elements' errors in proportion.", "The states at the Fermi level are averaged over about 0.1 eV.", "A label such as V1 counts that element's sites, in the structure's order.", "The formation energy is relative to bcc V, fcc Au and grey Sn.", "Our list of phases has no other structure of this formula, so none was compared.", "r²SCAN puts grey tin, the reference for Sn, about 0.1 eV per atom too far below white tin, the metal (against the real difference in Mehl et al., arXiv:2010.07168). So a metal's formation energy can be about 0.1 eV too high for each Sn atom, as our fit to measured intermetallics also finds, with a wide scatter. That changes its energy above the hull only where elemental Sn is a competing phase.", "r²SCAN can give a metal moments that are too large, or that the real one lacks, and can choose the wrong order.", "r²SCAN's large moments on V made several metals' volumes over 5% too large in our tests."], "caution": "Some of these results are doubtful; see the notes after them.", "structure": {"cell": {"a": 4.425, "b": 5.919, "c": 9.284}, "sites": [["V", "2a", 0, 0, 0], ["V", "2b", 0.5, 0, 0.2587], ["V", "4d", 0, 0.2391, 0.2244], ["V", "4e", 0.5, 0.2427, 0.0358], ["Au", "2a", 0, 0, 0.4716], ["Sn", "2b", 0.5, 0, 0.7869]], "relaxed_in": "r²SCAN", "before_relaxation": {"source": "a calculated one from the Alexandria database", "space_group": "Amm2", "cell": {"a": 4.45, "b": 5.448, "c": 9.975}, "sites": [["V", "2a", 0, 0, 0], ["V", "2b", 0.5, 0, 0.3374], ["V", "4d", 0, 0.2232, 0.2403], ["V", "4e", 0.5, 0.2177, 0.0981], ["Au", "2a", 0, 0, 0.5028], ["Sn", "2b", 0.5, 0, 0.8354]]}}, "values": {"formation_energy_eV_per_atom": -0.089, "energy_above_hull_meV_per_atom": 45, "cohesive_energy_eV_per_atom": 4.43, "band_gap_eV": 0.0, "states_at_fermi_level_per_eV_per_atom": 0.63, "unenhanced_sommerfeld_coefficient_mJ_per_K2_per_mol_of_atoms": 1.49, "density_g_per_cm3": 8.49, "volume_Å3_per_atom": 15.2, "magnetic_order": "antiferromagnetic", "kind_of_order_is_decided_in_this_method": true, "net_moment_μB_per_formula_unit": 0.0, "formation_energy_with_spin_orbit_eV_per_atom": -0.103, "band_gap_with_spin_orbit_eV": 0.0, "states_at_fermi_level_with_spin_orbit_per_eV_per_atom": 0.62, "dimensions_of_bonding": 3, "is_polar": true, "nearest_neighbours_Å": {"V–V": 2.52, "V–Au": 2.7, "V–Sn": 2.72}, "neighbours": {"V1": "10 V (6 at 2.52 to 2.66 and 4 at 2.99 to 3.27 Å), 2 Sn at 2.97 Å and 2 Au at 2.97 Å", "V2": "10 V (6 at 2.52 to 2.65 and 4 at 2.99 to 3.27 Å), 2 Au at 2.97 Å and 2 Sn at 2.97 Å", "V3": "8 V at 2.52 to 3.09 Å, 2 Au at 2.70 and 2.81 Å and 2 Sn at 2.76 Å [anticuboctahedron]", "V4": "8 V at 2.52 to 3.05 Å, 2 Sn at 2.72 and 2.78 Å and 2 Au at 2.75 Å [anticuboctahedron]", "Au": "12 V at 2.70 to 2.97 Å [anticuboctahedron]", "Sn": "12 V at 2.72 to 2.97 Å [anticuboctahedron]"}, "shortest_distances_of_other_pairs_Å": {"Au–Sn": 3.67}, "lowest_mixture_of_other_formulas": [{"formula": "V3Au", "space_group": "Pm-3n", "share_of_atoms": 0.5, "formation_energy_eV_per_atom": -0.121, "structure_is_from": "the Materials Project"}, {"formula": "V3Sn", "space_group": "Pm-3n", "share_of_atoms": 0.5, "formation_energy_eV_per_atom": -0.147, "structure_is_from": "the Materials Project"}], "energy_above_that_mixture_meV_per_atom": 45}, "notes_on_the_results": {"notes": ["The crystal's relaxation moved far from the starting structure.", "Against the structure on which the magnetic orders were first compared, the lowest one's relaxation strains the crystal by up to 4.5% and shifts atoms by up to 0.20 Å."]}, "run_times": {"relaxation_and_ground_state": ["The learned potential PET-OMat, first guess at the structure, which DFT may not use (8 atoms): 9 s on 4 vCPUs (Intel Xeon).", "Our DFT code, r²SCAN single point, 5 runs (8 atoms, spin-polarised): from 3.7 min to 7.3 min (both of those: 360 k-points, light settings) on 4 vCPUs (Intel Xeon), summing to 30 min.", "Our DFT code, r²SCAN single point, 2 runs (8 atoms, spin-polarised, light settings): 2.8 min (360 k-points) and 3.1 min (384 k-points) on 16 vCPUs (Intel Xeon).", "Our DFT code, r²SCAN relaxation, 11 runs (spin-polarised): from 14 s (8 atoms, 336 k-points, 8 steps) to 3.4 min (8 atoms, 336 k-points, 11 steps) on 16 vCPUs, summing to 14 min.", "Our DFT code, r²SCAN single point, 14 runs (8 atoms, light settings): from 20 s (360 k-points) to 65 s (360 k-points, spin-polarised) on 4 vCPUs (Intel Xeon), summing to 11 min.", "Our DFT code, r²SCAN single point, 35 runs (spin-polarised): from 11 s (8 atoms, 360 k-points, light settings) to 98 s (16 atoms, 192 k-points, light settings) on 16 vCPUs, summing to 22 min.", "Our DFT code, r²SCAN single point with band energies (16 atoms, 384 k-points, bands at 250 k-points, spin-polarised): 3.5 min on 16 vCPUs (Intel Xeon).", "Our DFT code, r²SCAN single point with density of states (16 atoms, 80 k-points, 640-point k-mesh for the density of states, spin-polarised): 24 s on 16 vCPUs (AMD EPYC).", "Our DFT code, r²SCAN+SOC single point with density of states (16 atoms, 80 k-points, 640-point k-mesh for the density of states): 2.9 min on 16 vCPUs (Intel Xeon).", "Together these used 16 vCPU-hours."]}}